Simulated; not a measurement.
{"formula": "K4NaCl5", "space_group": "R-3m", "property": "relaxed structure and formation energy", "method": {"name": "r²SCAN+rVV10", "program": "dft"}, "notes": ["A learned potential took the relaxation's first steps, and DFT finished it. No distortion of lower symmetry was looked for, except any that an order of spins or orbitals brings, so the crystal may be unstable against one.", "The hull is built from a list of measured and predicted phases of these elements, in the same method. Most of those were relaxed by a learned potential and then loosely by DFT, which in a few left the potential's cell as it was.", "A label such as K1 counts that element's sites, in the structure's order.", "The formation energy is relative to bcc K, bcc Na and Cl₂ molecules.", "The relaxed crystal is itself among the listed phases, one from the Materials Project.", "The gap of a halide in r²SCAN+rVV10 is typically 25 to 35% too narrow, by our tests."], "values": {"formation_energy_eV_per_atom": -2.248, "energy_above_hull_meV_per_atom": 12, "cohesive_energy_eV_per_atom": 3.39, "band_gap_eV": 5.74, "gap_is_direct": true, "least_direct_gap_eV": 5.74, "density_g_per_cm3": 2.08, "volume_Å3_per_atom": 28.44, "magnetic_order": "none", "dimensions_of_bonding": 3, "is_polar": false, "nearest_neighbours_Å": {"Na–Cl": 2.89, "K–Cl": 3.1}, "neighbours": {"K1": "6 Cl at 3.10 Å [KCl₆ octahedron]", "K2": "6 Cl at 3.10 Å [KCl₆ octahedron]", "Na": "6 Cl at 2.89 Å [NaCl₆ octahedron, angles 84 to 96°]", "Cl1": "6 K at 3.10 Å", "Cl2": "6 K at 3.10 Å", "Cl3": "3 Na at 2.89 Å and 3 K at 3.10 Å"}, "lowest_mixture_of_other_formulas": [{"formula": "KCl", "space_group": "Fm-3m", "share_of_atoms": 0.8, "formation_energy_eV_per_atom": -2.288, "structure_is_from": "the Materials Project"}, {"formula": "NaCl", "space_group": "Fm-3m", "share_of_atoms": 0.2, "formation_energy_eV_per_atom": -2.147, "structure_is_from": "the Materials Project"}], "energy_above_that_mixture_meV_per_atom": 12}, "structure": {"cell": {"a": 4.301, "c": 53.249}, "sites": [["K", "6c", 0, 0, 0.2014], ["K", "6c", 0, 0, 0.3958], ["Na", "3a", 0, 0, 0], ["Cl", "3b", 0, 0, 0.5], ["Cl", "6c", 0, 0, 0.0972], ["Cl", "6c", 0, 0, 0.3056]], "relaxed_in": "r²SCAN+rVV10", "before_relaxation": {"source": "a calculated one from the Materials Project", "space_group": "R-3m", "cell": {"a": 4.405, "c": 54.285}, "sites": [["K", "6c", 0, 0, 0.2013], ["K", "6c", 0, 0, 0.3965], ["Na", "3a", 0, 0, 0], ["Cl", "3b", 0, 0, 0.5], ["Cl", "6c", 0, 0, 0.0976], ["Cl", "6c", 0, 0, 0.3048]]}}, "notes_on_the_results": {"notes": ["Through its 6 Cl, Na shares edges with 6 Na. That count leaves out K.", "Learned potentials relaxed some other structures of this formula and put them higher, and DFT didn't calculate them, so one may still be lower. The nearest are in space groups C2/m, I4/m and Immm, and are estimated to lie about 5, 5 and 5 meV per atom higher.", "No moments survive from a start with parallel spins.", "The band gap is direct, at Γ."], "on_the_method": {"known_error": "On compounds with a large volume per atom in our tests, it missed measured formation enthalpies by 0.06 eV per atom and volumes by 1.7% on average. Its competing phases and elements may have used any of our builds. Put on one zero, their energies agreed within 0.13 meV per atom in nine of ten, but about one magnetic run in fifty ended in another state."}}, "run_times": {"relaxation_and_ground_state": ["The learned potential PET-MAD, first guess at the structure, which DFT may not use (10 atoms): 10 s on 4 vCPUs (AMD EPYC).", "r²SCAN+rVV10 single point, 2 runs (10 atoms): 8 s (169 k-points) and 24 s (49 k-points, spin-polarised) on 4 vCPUs (Intel Xeon).", "r²SCAN+rVV10 relaxation (10 atoms, 49 k-points, 5 steps): 18 s on 4 vCPUs (Intel Xeon).", "r²SCAN+rVV10 single point with band energies, 2 runs (10 atoms, 49 k-points): 7 s (bands at 4 k-points) and 20 s (bands at 28 k-points) on 4 vCPUs (Intel Xeon).", "Together these used 5.8 vCPU-minutes."]}}